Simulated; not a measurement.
{"formula": "SrBi4Si3O13", "space_group": "P6_3", "property": "spin–orbit splittings at the band edges", "method": {"name": "r²SCAN with spin–orbit coupling", "program": "dft", "known_error": "In our tests on 11 semiconductors with no atom heavier than tellurium, r²SCAN's split-off energies were typically 5% under the measured ones (in Carrier and Wei, arXiv:cond-mat/0403409), while its gaps are usually too narrow, and its spin splittings have had only one test against measurement (Sakano et al., arXiv:1205.3005)."}, "notes": ["The bands, and so the gap, were made self-consistent with spin–orbit coupling, with no atom moved.", "Coordinates of k are in the reciprocal axes of the conventional cell.", "The remaining notes are on the crystal's structure and ground state.", "With spin–orbit coupling a gap in r²SCAN is usually too narrow, so it needn't be nearer the real one than the gap without."], "caution": "The crystal's structure or ground state is in some doubt; see the notes after the results.", "values": {"r²SCAN_gap_without_the_coupling_eV": 4.13, "r²SCAN_gap_with_the_coupling_eV": 3.48, "valence_top_at": "near k = (0.5, 0, 0.38)", "conduction_bottom_at": "near k = (0, 0, 0.17)", "valence_spin_splitting_meV": 13, "conduction_spin_splitting_meV": 140, "conduction_spin_splitting_coefficient_α_eV_Å": 0.57}, "structure": {"cell": {"a": 9.671, "c": 7.227}, "sites": [["Sr", "2b", "1/3", "2/3", -0.0046], ["Bi", "2b", "1/3", "2/3", 0.4825], ["Bi", "6c", 0.0137, 0.2385, 0.7901], ["Si", "6c", 0.0231, 0.6214, 0.752], ["O", "2a", 0, 0, 0.3497], ["O", "6c", 0.0697, 0.7395, 0.5704], ["O", "6c", 0.0984, 0.7513, 0.9223], ["O", "6c", 0.1179, 0.5228, 0.7431], ["O", "6c", 0.1678, 0.4939, 0.2703]], "relaxed_in": "r²SCAN", "starting_structure": "a guess, made by putting other elements into another crystal's structure, and relaxing or resizing it with learned potentials"}, "ground_state": {"method": "r²SCAN", "program": "dft", "energy_above_hull_meV_per_atom": 7, "magnetic_order": "none"}, "notes_on_the_results": {"notes": ["Without the coupling, neither edge is a threefold level that lies clear of the other bands, so no split-off energy is given.", "Spins at the valence edge: the band's two branches lie 13 meV apart. The edge lies 0.109 Å⁻¹ from L, where time reversal makes them meet, and 35 meV higher than the band there. That is more than the splitting, so the edge has been moved by something else, and no linear coefficient describes it. Close to L the band's branches part by 2αk, with α of 0.60 eV Å along [0 0 1] and next to nothing across it, which doesn't count as the edge's.", "Spins at the conduction edge: the band's two branches lie 145 meV apart. The edge lies 0.145 Å⁻¹ from Γ, where time reversal makes them meet, and 40 meV lower than the band there. Near Γ they part by 2αk, with a linear coefficient α of 0.57 eV Å along [0 0 1] and 0.32 across it. The spins keep mostly to one axis, along [0 0 1]. Their component along it makes up 100% of their squared length, with each direction of k weighted by its splitting squared. But the spin–orbit field that splits the branches keeps less to one axis than the spins do, since they follow it more fully along some axes than along others. The field's share, which is the largest α² over the sum of α² along α's three principal axes, is 60%, and counts as the overall share. Rashba's pattern makes up 0% of the spins' squared length, with the same weights.", "The remaining notes are on the crystal's structure and ground state.", "The ground state's band edges weren't searched for again with spin–orbit coupling, so its gap with that may be too wide.", "Without spin–orbit coupling, a wide gap in r²SCAN of an oxide of Bi is typically within about 10% of the measured edge of absorption."]}, "run_times": {"this_property": ["r²SCAN+SOC single point with band energies (42 atoms, 36 k-points, with a search for the band edges over many further k-points): 2.8 min on 16 vCPUs (AMD EPYC)."]}}